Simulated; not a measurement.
{"formula": "BaAg2SnTe3S", "space_group": "P1", "property": "electronic permittivity and Born charges", "method": {"name": "HSE06 perturbation theory, with the ions held, on the structure from r²SCAN+rVV10", "program": "dft", "known_error": "In our tests of HSE06 on 19 crystals without moments, the electronic permittivity was typically 2% from the measured one, and at worst 35% too low."}, "notes": ["The indices and the reflectance, at normal incidence, hold well below the gap and above the vibrations, and the polarisability is by Clausius and Mossotti's relation. A single permittivity is a mean over directions, and the single index and the reflectance follow from the mean electronic permittivity. The principal indices are listed lowest first, and the birefringence is their spread.", "Tensors have x along a and y in the plane of a and b, and a Born tensor is that of the atom at its site's listed position, with a row for each direction of the field. An element's sites are numbered in the structure's order.", "The structure's stability wasn't tested in HSE06.", "The values leave out spin–orbit coupling.", "The remaining notes are on the crystal's structure and ground state.", "r²SCAN+rVV10 puts Cu's and Ag's filled d levels too high, so such a compound's gap is typically 0.6 to 1.1 eV too narrow, and can close."], "caution": "Some of these results are doubtful; see the notes after them.", "values": {"electronic_permittivity": 7.76, "refractive_index": 2.78, "principal_refractive_indices": [2.656, 2.75, 2.941], "birefringence": 0.285, "reflectance_below_the_gap": 0.222, "electronic_polarisability_Å3_per_formula_unit": 41.4, "electronic_permittivity_tensor": [[7.7, -0.55, 0.38], [-0.55, 7.52, -0.39], [0.38, -0.39, 8.04]], "born_charges_e": [{"site": "Ag1", "mean": 1.18, "tensor": [[1.24, -0.59, 0.03], [-0.52, 1.11, 0.07], [-0.04, 0.14, 1.21]]}, {"site": "Ag2", "mean": 1.06, "tensor": [[0.87, -0.22, 0], [0, 1.34, 0.01], [0.11, -0.12, 0.97]]}, {"site": "Ba", "mean": 2.84, "tensor": [[2.84, 0.19, -0.25], [0.01, 2.97, 0.18], [-0.27, 0.04, 2.7]]}, {"site": "Sn", "mean": 2.93, "tensor": [[2.93, 0.08, 0.02], [0.05, 2.97, -0.18], [0.49, -0.17, 2.91]]}, {"site": "Te1", "mean": -1.84, "tensor": [[-1.43, -0.19, -0.03], [0, -1.74, 0.22], [0.05, 0.21, -2.35]]}, {"site": "Te2", "mean": -1.86, "tensor": [[-1.99, 0.12, 0.3], [0.15, -2.25, 0.11], [-0.16, 0.33, -1.32]]}, {"site": "Te3", "mean": -1.88, "tensor": [[-2.18, 0.12, -0.05], [-0.21, -1.33, -0.22], [0.06, -0.3, -2.13]]}, {"site": "S", "mean": -2.43, "tensor": [[-2.26, 0.49, -0.01], [0.52, -3.06, -0.19], [-0.23, -0.12, -1.97]]}]}, "structure": {"cell": {"a": 6.912, "b": 6.779, "c": 6.979, "alpha": 109.98, "beta": 116.33, "gamma": 101.41}, "sites": [["Ag", "1a", 0, 0, 0], ["Ag", "1a", 0.3973, 0.4236, 0.1757], ["Ba", "1a", 0.1576, 0.7306, 0.502], ["Sn", "1a", 0.7132, 0.1859, 0.5116], ["Te", "1a", 0.0961, 0.5794, 0.9205], ["Te", "1a", 0.3243, 0.2535, 0.4969], ["Te", "1a", 0.6582, 0.1785, 0.0923], ["S", "1a", 0.7365, 0.8468, 0.5468]], "relaxed_in": "r²SCAN+rVV10", "starting_structure": "a calculated one from the Open Quantum Materials Database"}, "ground_state": {"method": "r²SCAN+rVV10", "program": "dft", "energy_above_hull_meV_per_atom": 55, "magnetic_order": "none"}, "notes_on_the_results": {"notes": ["Where the gap without exact exchange is narrow or closed, as it is here, HSE06's electronic permittivity can be far off.", "The remaining notes are on the crystal's structure and ground state.", "The crystal's relaxation moved far from the starting structure."]}, "run_times": {"this_property": ["HSE06 single point (8 atoms, 48 k-points): 44 s on 16 vCPUs (Intel Xeon).", "HSE06 DFPT permittivity and Born charges with their ground state (8 atoms, 48 k-points, 6×6×6 k-mesh for the field's response in a reduced basis, 8×8×8 k-mesh for the sum of the electric susceptibility, 2×2×2 k-mesh for the exact exchange in that response): 27 min on 32 vCPUs (Intel Xeon).", "Together these used 15 vCPU-hours."]}}